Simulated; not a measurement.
{"reaction": "[Ir(OH)₄(H₂O)₂] + e⁻ ⇌ [Ir(OH)₄(H₂O)₂]⁻", "what": "Reduction of Ir(IV) with only water's ligands, at a net charge of 0, to Ir(III), with no proton", "about": "An equilibrium in water at 25 °C and infinite dilution, of the sort that decides what wet etches, cleans and polishes dissolve and keep in solution. A complex here has one central atom, and is given in its lowest form found, with whatever number of bound waters that has. Ions and ligands are crossed to fill series, so many of these species would really precipitate, polymerise or react further, or form too slowly to be seen, and none of that is considered.", "series": ["Reduction of M(IV) with only water's ligands, at a net charge of 0, to M(III), with no proton", "Reduction of Ir(IV) with only water's ligands, at a net charge of q, to Ir(III), with no proton"], "method": {"solvent": "There are two models of the water, both inside a continuum. The fuller one gives each solute 12 explicit outer waters, beyond any that are bound to its centre. The other has no outer waters. The continuum has no hydrogen bonds, and hydrates small or highly charged ions too weakly, so without outer waters a reaction that neutralises charge is often too favourable by many powers of ten.", "structures": "The learned potential OrbMol-v2, with a cheap continuum and corrections from DFT, searched the number of bound waters, the donors, the protons' places, the shape and the conformation. The lowest forms were then relaxed in B3LYP-D4 by PySCF, in C-PCM water with SMD's radii, with def2-SVP on H to F, def2-TZVP on heavier atoms (less the main groups' f functions), and diffuse functions on N, chalcogens and halogens. They were ranked by their free energy in ωB97M-V, the main method, less 8 kJ/mol for each bound water, which is our estimate of its gain from outer waters. The lowest was given outer waters, as were any close second and any likely form with one or two more bound waters, which may last only among outer ones. The lowest of those was then taken, by that method and the potential's vibrations, or by DFT's own where those were in doubt. It's used in every method. The model with no outer waters uses the form from which that cluster was begun, which needn't be its own lowest. Except under its clusters, a species is described below as it is with no outer waters.", "outer_waters": "The learned potential searched about 250 arrangements of the outer waters on that form, and B3LYP-D4 relaxed the whole of the likeliest cluster in which the solute keeps its protons and ligands. Its vibrations are from one-sided differences of DFT's forces, less the potential's estimate of their anharmonic error. A solute X has the chemical potential of X(H₂O)₁₂, less that of (H₂O)₁₂ at a twelfth of the liquid's concentration. One minimum so stands for the liquid's many arrangements. Bound waters may come off as it relaxes, which leaves more than 12 outer ones, and those further ones are subtracted at water's own chemical potential. The solute's conformation isn't searched again among the waters, so it may keep an inner hydrogen bond that they would really open. A free ligand, or an ion with only water's ligands, usually has the mean of two or three independent searches. Any CCSD(T) value with outer waters is ωB97M-V's, plus what CCSD(T) changes in the reaction without them, in which each proton is for this counted as H₃O⁺ less H₂O. There is none if a species has another form among the waters.", "free_energies": "All methods share the terms for nuclear motion: a rigid rotor with B3LYP-D4's unscaled harmonic vibrations, from differences of its forces, with Grimme's free-rotor entropy for modes under about 100 cm⁻¹. Small imaginary wavenumbers, which waters' nearly free turns often give, count as real. The terms include the spin's multiplicity and the symmetry number, which for a complex and its clusters is that of its donors on the nearest ideal polyhedron, halved if it's chiral and its ligand isn't. A linear complex has the whole molecule's, if that is larger. Other forms, conformers and orbital degeneracy aren't counted. Solutes are at 1 mol/L, and water is the pure liquid.", "stand_ins": "So it searched again, with a closed-shell element standing in for the centre, for the forms and outer waters of [Ir(OH)₄(H₂O)₂]⁻. DFT relaxed both results with the real element, and the second was taken if it was clearly lower or a new form.", "energies": "Final energies are single points by PySCF, in the def2-TZVPD basis with density fitting, in SMD's continuum of water at 25 °C, with SMD18's radii for Br and I and at least 2 Å for each metal. Elements past Kr have def2's scalar-relativistic core potentials, and there is no other relativity, no spin–orbit coupling and no counterpoise correction. The second continuum is C-PCM, with 1.2 times the van der Waals radii (1.32 Å for H, and at least 2.4 Å for metals) and no surface tensions. The values in a vacuum are on the same structures. There most ions with two or more negative charges don't bind their last electrons, which only the basis holds in. Open shells are unrestricted. Several fillings of the centre's open shell were tried where its levels lie close.", "water": "With outer waters, a water molecule's chemical potential is the step from (H₂O)₁₂ to (H₂O)₁₃, by the means of about 16 searches of each. Without them, it's that of one molecule in the continuum, at 55.34 mol/L.", "protons": "With outer waters, the proton's chemical potential is calculated, as the step from (H₂O)₁₂ to H⁺(H₂O)₁₂. Without them it isn't calculated: its hydration free energy is −1112.5 kJ/mol, which Tissandier and colleagues derived from measurements (as given by Kelly, Cramer and Truhlar, J. Phys. Chem. B 111, 408).", "electrons": "The electron is at the standard hydrogen electrode, with H₂ gas at 1 bar calculated in the same method.", "properties": "Charges, spins and Wiberg's bond orders are of ωB97M-V's orbitals in SMD, in intrinsic atomic orbitals that are built on the free atoms' Hartree–Fock orbitals. The frontier levels are that calculation's too, where the lowest empty one is often a diffuse state, and the dipole is about the centre of mass.", "tests": "Of 464 species that were searched again with twice the starts, 13 came out over 14 kJ/mol lower with outer waters, which is 2.5 powers of ten in a constant, and 13 as much higher. The largest fall was 25 kJ/mol. Of 925 searches of outer waters on ions that had several, 1 ended over 25 kJ/mol above their middle one, or the lower of two. Such a stray is left out, but wouldn't be noticed in a complex with a ligand, which nearly always has only one. In 189 reactions with no outer waters, ωB97M-V/def2-QZVPPD was 2.9 kJ/mol from the main method on average (4.2% of their free energies' mean size). In 189 reactions with no outer waters, ωB97M-V by Psi4 was 0.9 kJ/mol from the main method on average (1.3% of their free energies' mean size).", "runs": "The runs below include those on rival forms, whose warnings needn't apply to the forms that are used."}, "results": [{"model": "with 12 outer waters", "equation": "[Ir(OH)₄(H₂O)₂] + e⁻ ⇌ [Ir(OH)₄(H₂O)₂]⁻", "known_error": "Against 76 potentials that were measured, or follow from measured constants, ωB97M-V's values with 12 outer waters were 0.20 V off on average (34% of their mean size), with a mean error of +0.12. The other methods' average misses were: PBE0-D3(BJ) 0.19, r²SCAN-D4 0.31, CCSD(T) 0.08 (on 12). Between like-charged cases that differ only in the ion or the ligand, the 104 changes were off by 35% of their measured mean size, and 96% of the 83 of 0.2 V or more had the right sign. Within one oxidation state, the 46 changes were off by 14% of their measured mean size, and 100% of the 35 of 0.2 V or more had the right sign. The check of ωB97M-V, whose marks were 0.3 V, 50% and 85%, was passed. For the 5 with this case's charges, the mean error was +0.05, with a standard deviation of 0.33. For the 47 with only water's ligands, the mean error was +0.14, with a standard deviation of 0.27. Too few have this ion to give an error for those.", "scatter": "Independent searches of one solute's outer waters scatter by about 6 kJ/mol, which here is a standard deviation of about 0.05 in the value.", "standard potential against the hydrogen electrode, in V": {"ωB97M-V": 0.45, "PBE0-D3(BJ)": 0.32, "r²SCAN-D4": 0.03}, "agreement": "The 3 methods agree in sign, and span 0.42, or 93% of ωB97M-V's value. They share the structures and the model of the water, whose errors aren't in that spread."}, {"model": "with no outer waters", "equation": "[Ir(OH)₄(H₂O)₂] + e⁻ ⇌ [Ir(OH)₄(H₂O)₂]⁻", "known_error": "Against 76 potentials that were measured, or follow from measured constants, ωB97M-V's values with no outer waters were 0.47 V off on average (83% of their mean size), with a mean error of +0.43. The other methods' average misses were: PBE0-D3(BJ) 0.36, r²SCAN-D4 0.27, LC-ωPBE-D3(BJ) 0.44, CCSD(T) 0.29 (on 12). Between like-charged cases that differ only in the ion or the ligand, the 104 changes were off by 29% of their measured mean size, and 99% of the 83 of 0.2 V or more had the right sign. Within one oxidation state, the 46 changes were off by 18% of their measured mean size, and 100% of the 35 of 0.2 V or more had the right sign. The check of ωB97M-V, whose marks were 0.3 V, 50% and 85%, was missed. For the 5 with this case's charges, the mean error was +0.32, with a standard deviation of 0.23. For the 47 with only water's ligands, the mean error was +0.43, with a standard deviation of 0.37. Too few have this ion to give an error for those.", "standard potential against the hydrogen electrode, in V": {"ωB97M-V": 0.18, "PBE0-D3(BJ)": -0.26, "r²SCAN-D4": -0.52, "LC-ωPBE-D3(BJ)": -0.13}, "agreement": "The 4 methods differ in sign, and span 0.70, or 389% of ωB97M-V's value. They share the structures and the model of the water, whose errors aren't in that spread.", "in_another_continuum": {"ωB97M-V in C-PCM": 0.02}}], "free_energy's_parts_kJ_per_mol, with H₂ as the reductant": {"ωB97M-V energy in a vacuum": 1338.3, "ωB97M-V SMD solvation": -214.5, "the protons' cited hydration": -1112.5, "B3LYP-D4 nuclear motion, with spin and symmetry": -28.3, "total with no outer waters": -17.0, "ωB97M-V change to the model with outer waters": -26.4, "total with 12 outer waters": -43.4}, "species": [{"species": "[Ir(OH)₄(H₂O)₂]", "spin": "doublet", "spins_tried": ["doublet"], "ωB97M-V_⟨S²⟩": 0.753, "coordination_number": 6, "shape": "octahedral", "opposite_each_other": ["H₂O and OH", "H₂O and OH", "OH and OH"], "bonds_to_the_centre": [{"donor": "OH", "B3LYP-D4_lengths_Å": [1.932, 1.97, 1.974, 1.996], "ωB97M-V_bond_orders": [0.73, 0.61, 0.59, 0.57]}, {"donor": "H₂O", "B3LYP-D4_lengths_Å": [2.133, 2.136], "ωB97M-V_bond_orders": [0.28, 0.27]}], "ωB97M-V_charges_e": {"Ir": 1.67, "OH, on average": -0.52, "H₂O, on average": 0.19}, "ωB97M-V_spin_on_the_centre": 0.72, "most_positive_proton": {"on": "O", "ωB97M-V_charge_e": 0.445, "B3LYP-D4_bond_length_Å": 0.974}, "ωB97M-V_levels_eV": {"highest filled": -9.071, "lowest empty": -0.958}, "ωB97M-V_dipole_D": 6.54, "ωB97M-V_SMD_solvation_energy_kJ_per_mol": -165.7, "B3LYP-D4_zero_point_energy_kJ_per_mol": 277.2, "symmetry_number": 2, "searched": {"relaxations by the learned potential": 396, "constitutions ranked by DFT": 14, "forms that DFT began to relax": 12}, "B3LYP-D4_harmonic_wavenumbers_cm⁻¹": "104 109 120 146 162 195 201 214 226 233 242 292 313 362 389 410 454 536 568 584 596 626 634 752 776 916 958 1003 1091 1590 1597 3700 3707 3727 3743 3754 3771 3773 3776", "B3LYP-D4_atoms_Å": "Ir 0.000 0.000 0.000; O 1.525 -0.875 -0.945; O -1.639 0.850 1.076; O 0.535 -0.949 1.641; O 1.049 1.566 0.421; O -1.185 -1.719 -0.436; O -0.757 0.793 -1.642; H -0.210 0.573 -2.414; H -2.038 -1.497 -0.852; H -1.351 1.527 1.714; H 1.804 -0.312 -1.683; H 1.949 1.432 0.078; H 1.347 -1.451 1.460; H -0.729 -2.306 -1.066; H -2.266 1.304 0.484", "its_clusters_with_outer_waters": [{"hydrogen_bonds_given_to_the_outer_waters": 6, "hydrogen_bonds_taken_from_them": 7, "ωB97M-V_charge_on_them_e": -0.02, "B3LYP-D4_bonds_to_the_centre_Å": {"OH": [1.946, 1.969, 2.004, 2.015], "H₂O": [2.068, 2.118]}, "ωB97M-V_chemical_potential_less_that_with_no_outer_waters_kJ_per_mol": -36.0}, {"hydrogen_bonds_given_to_the_outer_waters": 7, "hydrogen_bonds_taken_from_them": 7, "ωB97M-V_charge_on_them_e": -0.05, "B3LYP-D4_bonds_to_the_centre_Å": {"OH": [1.939, 1.984, 1.993, 2.02], "H₂O": [2.072, 2.11]}, "ωB97M-V_chemical_potential_less_that_with_no_outer_waters_kJ_per_mol": -41.4}, {"hydrogen_bonds_given_to_the_outer_waters": 8, "hydrogen_bonds_taken_from_them": 6, "ωB97M-V_charge_on_them_e": -0.03, "B3LYP-D4_bonds_to_the_centre_Å": {"OH": [1.929, 1.985, 1.99, 2.026], "H₂O": [2.093, 2.109]}, "ωB97M-V_chemical_potential_less_that_with_no_outer_waters_kJ_per_mol": -38.8}], "the_first_cluster's_B3LYP-D4_atoms_Å": "Ir 0.000 0.000 0.000; O 1.536 -0.970 -0.871; O -1.615 0.996 0.941; O 0.862 -0.211 1.757; O 0.817 1.741 -0.298; O -0.934 -1.813 0.341; O -0.975 0.153 -1.744; H -0.367 -0.026 -2.479; H -1.943 -1.833 0.324; H -1.262 1.457 1.764; H 2.240 -0.328 -1.076; H 1.641 1.663 -0.829; H 1.775 -0.517 1.630; H -0.636 -2.612 -0.203; H -1.962 1.686 0.307; O 1.135 -1.650 -3.465; H 1.249 -1.483 -2.492; H 0.288 -2.140 -3.546; O -2.353 2.416 -1.194; H -3.291 2.322 -1.416; H -1.900 1.656 -1.639; O 3.029 1.242 -1.914; H 3.831 1.781 -1.978; H 2.646 1.194 -2.827; O 2.371 -3.469 -0.503; H 3.033 -3.632 -1.191; H 2.132 -2.504 -0.594; O -1.259 -3.098 -3.463; H -2.011 -2.509 -3.203; H -1.588 -3.661 -4.180; O 1.672 0.882 -4.255; H 1.421 -0.062 -4.079; H 2.175 0.865 -5.083; O -0.329 1.885 3.063; H 0.271 1.138 2.831; H 0.101 2.668 2.642; O -0.281 -3.953 -1.008; H 0.704 -3.917 -0.975; H -0.546 -3.751 -1.934; O -3.547 -2.038 0.153; H -3.927 -1.295 0.676; H -3.594 -1.760 -0.791; O -4.173 0.098 1.772; H -4.798 0.762 1.443; H -3.287 0.452 1.544; O 0.756 3.807 1.413; H 0.818 3.071 0.744; H 1.671 4.078 1.580; O -3.071 -1.309 -2.452; H -3.642 -0.796 -3.044; H -2.329 -0.695 -2.180"}, {"species": "[Ir(OH)₄(H₂O)₂]⁻", "spin": "singlet", "spins_tried": ["singlet"], "coordination_number": 6, "shape": "octahedral", "opposite_each_other": ["H₂O and OH", "H₂O and OH", "OH and OH"], "bonds_to_the_centre": [{"donor": "OH", "B3LYP-D4_lengths_Å": [2.022, 2.022, 2.072, 2.072], "ωB97M-V_bond_orders": [0.53, 0.53, 0.43, 0.43]}, {"donor": "H₂O", "B3LYP-D4_lengths_Å": [2.146, 2.146], "ωB97M-V_bond_orders": [0.27, 0.27]}], "ωB97M-V_charges_e": {"Ir": 1.29, "OH, on average": -0.65, "H₂O, on average": 0.16}, "most_positive_proton": {"on": "O", "ωB97M-V_charge_e": 0.432, "B3LYP-D4_bond_length_Å": 0.974}, "ωB97M-V_levels_eV": {"highest filled": -7.736, "lowest empty": 0.775}, "ωB97M-V_dipole_D": 6.21, "ωB97M-V_SMD_solvation_energy_kJ_per_mol": -380.1, "B3LYP-D4_zero_point_energy_kJ_per_mol": 267.3, "symmetry_number": 2, "searched": {"relaxations by the learned potential": 392, "constitutions ranked by DFT": 12, "forms that DFT began to relax": 13}, "B3LYP-D4_harmonic_wavenumbers_cm⁻¹": "62 118 131 134 167 176 179 194 196 203 207 210 213 230 235 370 386 458 507 537 541 616 620 701 703 832 842 884 893 1591 1596 3673 3677 3757 3758 3766 3766 3781 3782", "B3LYP-D4_atoms_Å": "Ir 0.000 0.000 0.000; O -0.424 -1.826 0.759; O 0.435 1.918 -0.858; O 0.322 0.781 1.893; O -0.263 -0.752 -1.913; O -1.900 0.689 0.062; O 2.023 -0.715 -0.015; H -0.547 -1.673 -1.826; H -2.370 0.283 -0.682; H -0.523 1.131 2.210; H 0.903 2.481 -0.216; H -0.552 -1.710 1.712; H 1.995 -1.584 0.427; H -0.433 2.349 -0.978; H 2.304 -0.910 -0.926", "its_clusters_with_outer_waters": [{"hydrogen_bonds_given_to_the_outer_waters": 7, "hydrogen_bonds_taken_from_them": 10, "ωB97M-V_charge_on_them_e": -0.57, "B3LYP-D4_bonds_to_the_centre_Å": {"OH": [2.044, 2.046, 2.075, 2.078], "H₂O": [2.124, 2.124]}, "ωB97M-V_chemical_potential_less_that_with_no_outer_waters_kJ_per_mol": -67.0}, {"hydrogen_bonds_given_to_the_outer_waters": 6, "hydrogen_bonds_taken_from_them": 8, "ωB97M-V_charge_on_them_e": -0.51, "B3LYP-D4_bonds_to_the_centre_Å": {"OH": [2.042, 2.049, 2.07, 2.072], "H₂O": [2.113, 2.119]}, "ωB97M-V_chemical_potential_less_that_with_no_outer_waters_kJ_per_mol": -77.1}, {"hydrogen_bonds_given_to_the_outer_waters": 8, "hydrogen_bonds_taken_from_them": 8, "ωB97M-V_charge_on_them_e": -0.51, "B3LYP-D4_bonds_to_the_centre_Å": {"OH": [2.047, 2.047, 2.078, 2.078], "H₂O": [2.118, 2.121]}, "ωB97M-V_chemical_potential_less_that_with_no_outer_waters_kJ_per_mol": -72.6}], "the_first_cluster's_B3LYP-D4_atoms_Å": "Ir 0.000 0.000 0.000; O -0.639 -1.665 1.000; O 0.671 1.690 -1.097; O 0.077 1.128 1.744; O 0.017 -1.087 -1.767; O -1.944 0.536 -0.349; O 2.017 -0.531 0.401; H -0.550 -1.872 -1.657; H -2.414 -0.256 -0.649; H -0.807 1.480 1.930; H 0.979 2.393 -0.460; H -1.240 -1.400 1.720; H 2.025 -1.188 1.155; H -0.095 2.064 -1.618; H 2.387 -1.004 -0.393; O 1.540 -2.266 2.366; H 0.663 -2.203 1.880; H 1.398 -1.637 3.105; O -0.617 0.160 -3.996; H -0.364 -0.332 -3.151; H 0.227 0.403 -4.406; O 3.079 1.197 -2.455; H 3.072 0.218 -2.434; H 2.194 1.426 -2.098; O 2.539 -1.533 -2.016; H 2.784 -2.451 -2.205; H 1.521 -1.482 -2.028; O 3.884 1.580 0.282; H 3.796 1.580 -0.695; H 3.320 0.817 0.528; O 1.600 3.143 0.943; H 1.059 2.427 1.394; H 2.485 2.737 0.818; O -2.162 -0.889 3.464; H -2.493 -0.087 2.991; H -1.263 -0.644 3.779; O -1.791 -3.200 -0.790; H -1.393 -4.079 -0.723; H -1.386 -2.669 -0.036; O 0.517 -0.193 3.936; H 0.408 0.365 3.092; H 0.822 0.414 4.626; O -2.909 1.285 1.963; H -2.640 1.006 1.031; H -3.801 1.654 1.897; O -1.599 2.208 -2.398; H -1.902 1.607 -1.659; H -1.335 1.573 -3.105; O -3.819 -1.563 5.543; H -3.211 -1.291 4.811; H -3.728 -0.865 6.209"}], "run_times": ["a search by a learned potential (OrbMol-v2, with a cheap continuum), with single points by B3LYP-D4 in C-PCM water in PySCF, 3 runs (3 to 15 atoms): 18 to 196 s each on 8 vCPUs (AMD EPYC).", "relaxation of the likeliest forms by B3LYP-D4 in C-PCM water, in PySCF, 4 runs (15 atoms): 358 to 928 s each on 8 vCPUs (AMD EPYC).", "a search by a learned potential (OrbMol-v2, with a cheap continuum), with single points and forces by B3LYP-D4 in C-PCM water in PySCF, 3 runs (15 atoms): 138 to 226 s each on 8 vCPUs (AMD EPYC).", "relaxation of the likeliest forms by B3LYP-D4 in C-PCM water, in PySCF (3 atoms): 17 s on 4 vCPUs (AMD EPYC).", "vibrations by B3LYP-D4 in C-PCM water, in PySCF, 2 runs (2 to 3 atoms): 5 to 7 s each on 4 vCPUs (AMD EPYC).", "def2-TZVPD single points in PySCF, in four functionals in SMD water, and in ωB97M-V also in C-PCM and a vacuum, 9 runs (2 to 15 atoms): 5 to 412 s each on 4 vCPUs (AMD EPYC).", "vibrations by B3LYP-D4 in C-PCM water, in PySCF, 2 runs (15 atoms): 203 to 299 s each on 16 vCPUs (AMD EPYC, Intel Xeon).", "a search of outer waters by a learned potential (OrbMol-v2, with a cheap continuum), 6 runs (51 atoms): 523 to 984 s each on 32 vCPUs (AMD EPYC, Intel Xeon).", "relaxation with outer waters by B3LYP-D4 in C-PCM water, in PySCF, 9 runs (51 atoms): 452 to 1,089 s each on 16 vCPUs (AMD EPYC, Intel Xeon).", "vibrations with outer waters by B3LYP-D4 in C-PCM water, in PySCF, 15 runs (51 atoms): 1,245 to 3,025 s each on 32 vCPUs (AMD EPYC, Intel Xeon).", "def2-TZVPD single points in PySCF, in three functionals in SMD water, 6 runs (51 atoms): 916 to 1,774 s each on 16 vCPUs (AMD EPYC, Intel Xeon).", "a search by a learned potential (OrbMol-v2, with a cheap continuum and a closed-shell stand-in for the centre), with single points and forces by B3LYP-D4 in C-PCM water in PySCF (15 atoms): 277 s on 8 vCPUs (AMD EPYC).", "a search of outer waters by a learned potential (OrbMol-v2, with a cheap continuum), with a closed-shell stand-in for the centre, 3 runs (51 atoms): 1,076 to 1,449 s each on 32 vCPUs (AMD EPYC, Intel Xeon).", "relaxation by B3LYP-D4 in C-PCM water, in PySCF (2 atoms): 17 s on 4 vCPUs (AMD EPYC)."]}